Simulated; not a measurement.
{"formula": "TiTaFeRu", "space_group": "F-43m", "property": "plasma frequency and Fermi velocity", "method": {"name": "r²SCAN", "program": "The DFT code and BoltzTraP2 26.3.1", "known_error": "In our tests on 28 metals, its plasma frequencies missed the measured ones by 13% in the median and were mostly too high, most of all in the magnets Fe and FeSn, at 1.7 and 2.6 times the measured."}, "notes": ["BoltzTraP2 interpolated the bands from 1056 irreducible k-points. The sums over the Fermi surface are at 300 K, without spin–orbit coupling, averaged over magnetic domains. The plasma frequency is Drude's, unscreened. All electrons are taken to have one mean free path λ, which isn't calculated. Correlations that make electrons heavier are left out.", "These are the figures of the magnetic order that is given, and can change much with that order.", "The remaining notes are on the crystal's structure and ground state.", "r²SCAN puts the magnetic metals Cr, Fe and Co too low in energy beside many of their compounds, so one that has been made can seem unstable, most of all where that element is among its competing phases.", "r²SCAN can give a metal moments that are too large, or that the real one lacks, and can choose the wrong order."], "values": {"plasma_frequency_eV": 3.97, "rms_fermi_velocity_1e5_m_per_s": 4.49, "resistivity_times_mean_free_path_1e-16_ohm_m2": 14.4}, "structure": {"cell": {"a": 6.155}, "sites": [["Ti", "4a", 0, 0, 0], ["Ta", "4b", 0.5, 0.5, 0.5], ["Fe", "4c", 0.25, 0.25, 0.25], ["Ru", "4d", 0.75, 0.75, 0.75]], "relaxed_in": "r²SCAN", "starting_structure": "a calculated one from the Alexandria database"}, "ground_state": {"method": "r²SCAN", "program": "dft", "energy_above_hull_meV_per_atom": 82, "magnetic_order": "antiferromagnetic"}, "notes_on_the_results": {"notes": ["On their own k-mesh, these sums have 0.44 states per eV and atom at the Fermi level."]}, "run_times": {"this_property": ["r²SCAN single point with band energies, 8 runs (8 atoms, 2,048 k-points, spin-polarised): from 26 s (bands at 75 k-points) to 2.1 min (bands at 320 k-points) on 16 vCPUs, summing to 8.3 min.", "BoltzTraP2, band interpolation and Boltzmann transport, 4 runs (8 atoms, 12 bands): from 5 s (75 irreducible k-points) to 12 s (1,056 irreducible k-points) on 4 vCPUs (Intel Xeon), summing to 28 s.", "Together these used 2.2 vCPU-hours."]}}